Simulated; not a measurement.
{"property": "capture of carriers at a defect's level", "host": "monoclinic HfO₂", "formula": "HfO2", "space_group": "P2_1/c", "defect": "In on a site of Hf next to Ti on a site of Hf", "symbol": "In_Hf–Ti_Hf", "level": "(-2/-3)", "series": ["Capture at the levels of In_Hf–Ti_Hf in monoclinic HfO₂", "Capture at the (-2/-3) level of In_Hf in monoclinic HfO₂, alone and with a neighbouring defect", "Capture at the (-2/-3) level of Ti_Hf in monoclinic HfO₂, alone and with a neighbouring defect"], "method": "Every value is calculated by DFT, and not measured, in our plane-wave PAW DFT code. Each is under its method's name: the screened hybrid HSE06; DD-r²SCAN, which is r²SCAN with a share of 1/ε∞ = 0.22 of unscreened exact exchange; the middle-range hybrid HISS; or plain r²SCAN, whose gap is too narrow. The cell has 144 sites, on r²SCAN's lattice, with one mean-value k-point and smooth cutoffs centred on 510 eV (HSE06 and HISS) and 540 eV (DD-r²SCAN and r²SCAN). Each charge's start came from a search of many sites, shapes and spins in r²SCAN and HSE06, on an earlier build. HSE06 relaxed those starts. To find two states that a downhill path joins, one charge's structure is then given the other charge and relaxed. Each method relaxed both states at those spins, and followed each along the line through the minima, with closed shells kept unpolarised. Lower electronic states were searched for at both minima's structures, and not at the other points. The points take a looser SCF tolerance than the default, which moved a test's energy by under 0.2 meV. Where the carrier leaves its orbital on the defect, the difference of the two curves is extended as a straight line. Levels have Kumagai and Oba's correction (Phys. Rev. B 89, 195205), and count from that method's own band edges. The ions beyond the cell are added, as a second vibration that a point charge displaces, to the relaxation energies, Huang–Rhys factors, light, barriers and cross-sections. Cross-sections follow Alkauskas, Yan and Van de Walle (Phys. Rev. B 90, 075202), on each method's anharmonic curves. All take HSE06's electron–phonon coupling with the bands within 26 meV of the edge, uncorrected for the cell's charge, and a point charge's Sommerfeld factor at HSE06's harmonic mean mass. That analysis is by our own code. There is no spin–orbit coupling, dispersion term, vibrational entropy or narrowing of the gap by vibrations.", "lab_check": {"result": "This kind missed most of the marks that were set before it was compared with measurements. Only its levels passed. The figures are HSE06's, mostly for Si, Ge and GaN, and no gate oxide or silicon nitride was checked.", "levels": "Passed in HSE06 and DD-r²SCAN, and missed in the other two. 55 of 57 were found, and missed by 0.13 eV on average (10% of the gap), and by up to 0.67. DD-r²SCAN's missed by 0.13, HISS's by 0.18 and r²SCAN's by 0.28. Differences within a host missed by 0.14 eV, which is 90% of their mean size, though those over 0.2 eV had the right sign in 93% of pairs. The only three in oxides (Ga₂O₃ and ZnO) were all about 0.4 eV too shallow (34 to 71% of their depth). HSE06's gaps of GaN and AlN are 8% too narrow, and the other hybrids' 5 to 16% too wide. Oxides' gaps may be further off.", "relaxation_energies": "Missed. 20 were too large by 0.17 eV on average (53% of the measured mean), as an offset and not a factor, and the other hybrids' were larger still. In GaN about 0.07 eV of that comes from how the measured ones are defined. Changes within a host were good to 28%, and those over 0.1 eV had the right sign in 96% of pairs. Ten phonon energies were 37% too low, largely as they leave out the ions beyond the cell.", "light": "Missed. All 16 energies were too low, by 0.45 eV on average (17%; DD-r²SCAN's missed by 12% and HISS's by 11%) and by up to 1.3 in ZnO, though changes over 0.2 eV within a host all had the right sign. Ten widths in GaN were within 11% on average, but their order was unreliable.", "cross_sections": "Missed badly. 30 of 44 got a value. The 16 that release under three times their relaxation energy were off by a median factor of 10, and by up to 10⁵. The other 14 were off by a median factor of about 6,000, and by up to 10¹⁰ or more, nearly all too low, as were all 7 at attractive centres.", "barriers": "Missed. The cross-sections' own had a value for only 11, which missed by 0.02 eV on average, or as much as their size. Of the 16 classical barriers on the curves, 8 were under 0.1 eV, and the rest were 0.12 to 2.3 eV. So a high barrier or a small cross-section here doesn't show that the real capture is slow."}, "known_error": "A random sample, of 69 levels of 25 defects, was repeated in HSE06 in a cell about twice as large, at one k-point. In gaps over 2 eV the levels moved by 0.3% of the gap on average, the relaxation energies by 1.5% of their mean and the barriers by 5% of theirs. In narrower gaps those were 1.3%, 7% and 27%, the last mostly in a few cases. Cross-sections typically moved under twofold, but at worst by over 10⁵ (in Ge). By the later, fuller set of those repeats, about one in nine distances between the minima, and one in seven Huang–Rhys factors, moved by 10% or more. Searching 26 crossings in all coordinates changed their barriers by about 20% of their mean, and lowered 5 by over 0.1 eV. In a small cell, VASP's HSE06 repeated 172 sums of the two relaxation energies to 0.3% of their mean in the wider gaps, and to 0.5% in the narrower. In one more it ended in another electronic state, and was 55% higher. A barrier that rests on an extended curve is rough. Searching 61 defects again, with three times the random moves, found a lower state at 7 of their 183 stable charges (4%).", "definitions": "Q is the mass-weighted distance along the straight line from the higher charge's minimum (x = 0) to the lower's (x = 1). A charge's relaxation energy is its energy at the other's structure above its own minimum. Its phonon energy is from the cell's curvature along Q about that minimum, and its Huang–Rhys factor counts the phonons in its relaxation. A barrier on the curves is the least classical energy at which the two states meet, with the carrier at its band's edge. Tunnelling or a crossing off the line can make a real activation energy far lower, and a repulsive centre's field adds to it. Marcus's is (released − λ)²/4λ, for the mean relaxation energy λ, where the two are within twofold. A capture is inverted if it releases more than the final charge's relaxation energy. Light's energies are vertical ones, between the level and that band's edge. They're given where they lie in the gap and both charges keep the carrier on the defect, and don't show that it glows. A width is at half height, for a Gaussian. It takes one vibration along the line for all those in the cell, and so is narrower than they would give wherever soft and stiff ones both take part. A cross-section is for direct capture by many phonons alone, into one final structure, and is the coefficient over √(3kT/m), with the density-of-states mass. It leaves out capture through excited or hydrogen-like states, other vibrations, Auger capture and light, so a real one can be far larger. The carrier is taken to be in its band, though many oxides trap holes by themselves. A host's atom between the sites, with an empty site beside it, has sometimes just swung aside by about 1 Å, with its bonds whole. A small v is a vacancy.", "notes_with_values_in_HSE06_unless_they_name_another_method": ["In this host HSE06 traps a hole with no defect, about 0.11 eV from its band's edge. So a defect binds one only by as much as its level is deeper than that.", "Some of these results are doubtful; see the notes after them."], "band_gap_eV": {"HSE06": 5.72, "DD-r²SCAN": 6.58, "HISS": 6.58, "r²SCAN": 4.59}, "level_above_valence_band_eV": {"HSE06": 5.47, "DD-r²SCAN": 5.83, "HISS": 6.03, "r²SCAN": 4.6}, "distance_between_the_minima_u½Å": {"HSE06": 1.41, "DD-r²SCAN": 1.43, "HISS": 1.45, "r²SCAN": 1.25}, "longest_move_of_an_atom_Å": {"HSE06": 0.11, "DD-r²SCAN": 0.11, "HISS": 0.11, "r²SCAN": 0.09}, "part_of_each_relaxation_energy_from_ions_beyond_the_cell_eV": 0.28, "states": [{"charge": -2, "net_spin_μB": 1, "structure_in_HSE06": "One In lies on a 7-fold site of Hf, with 7 O at 2.09 to 2.39 Å. One Ti lies on a 7-fold site of Hf, with 7 O at 2.04 to 2.31 Å. Those two atoms are 3.95 Å apart.", "relaxation_energy_eV": {"HSE06": 0.92, "DD-r²SCAN": 0.98, "HISS": 1.05, "r²SCAN": 0.74}, "phonon_energy_meV": {"HSE06": 53, "DD-r²SCAN": 55, "HISS": 57, "r²SCAN": 50}, "Huang_Rhys_factor": {"HSE06": 15.0, "DD-r²SCAN": 16.0, "HISS": 17.0, "r²SCAN": 12.0}}, {"charge": -3, "net_spin_μB": 2, "structure_in_HSE06": "One In lies on a 7-fold site of Hf, with 7 O at 2.09 to 2.42 Å. One Ti lies on a 7-fold site of Hf, with 7 O at 2.13 to 2.33 Å. Those two atoms are 3.95 Å apart.", "relaxation_is_a_rough_one_from_an_extended_curve_in": "r²SCAN", "relaxation_energy_eV": {"HSE06": 0.82, "DD-r²SCAN": 0.9, "HISS": 0.99, "r²SCAN": 0.6}, "phonon_energy_meV": {"HSE06": 49, "DD-r²SCAN": 51, "HISS": 53, "r²SCAN": 43}, "Huang_Rhys_factor": {"HSE06": 14.0, "DD-r²SCAN": 16.0, "HISS": 17.0, "r²SCAN": 11.0}}], "electron_capture": {"reaction": "In_Hf–Ti_Hf(-2) + e⁻ → In_Hf–Ti_Hf(-3)", "centre": "repulsive", "energy_released_eV": {"HSE06": 0.25, "DD-r²SCAN": 0.75, "HISS": 0.54, "r²SCAN": -0.02}, "barrier_on_the_curves_eV": {"DD-r²SCAN": 0.01, "HISS": 0.05}, "Marcus's_barrier_eV": {"HSE06": 0.11, "DD-r²SCAN": 0.01, "HISS": 0.06, "r²SCAN": 0.17}, "absorbed_light_that_frees_the_carrier_eV": {"HSE06": 1.17, "DD-r²SCAN": 1.73, "HISS": 1.59, "r²SCAN": 0.72}, "direct_multiphonon_cross_section_at_300_K_cm²": {"HSE06": 6.3e-20, "DD-r²SCAN": 2.7e-18, "HISS": 5.1e-19, "r²SCAN": 3.7e-21}, "its_range_among_the_hybrids_in_decades": 1.6, "in_HSE06": {"coupling_eV_per_u½Å": 0.062, "coupling_taken_at": "In_Hf–Ti_Hf(-3)", "Sommerfeld_factor_at_300_K": 0.00016, "coefficient_at_300_K_cm³_per_s": 5.9e-13, "cross_section_cm²": {"150 K": 2e-21, "450 K": 4.2e-19}, "its_activation_energy_near_300_K_eV": 0.13}}, "hole_capture": {"reaction": "In_Hf–Ti_Hf(-3) + h⁺ → In_Hf–Ti_Hf(-2)", "centre": "attractive", "energy_released_eV": {"HSE06": 5.47, "DD-r²SCAN": 5.83, "HISS": 6.03, "r²SCAN": 4.6}, "barrier_rests_on_an_extended_curve_in": "HSE06, DD-r²SCAN, HISS and r²SCAN", "barrier_on_the_curves_eV": {"HSE06": "over 2.5", "DD-r²SCAN": "over 2.5", "HISS": "over 2.5", "r²SCAN": "over 2.5"}, "Marcus's_barrier_eV": {"HSE06": "over 2.5", "DD-r²SCAN": "over 2.5", "HISS": "over 2.5", "r²SCAN": "over 2.5"}, "emitted_light_eV": {"HSE06": 4.55, "DD-r²SCAN": 4.85, "HISS": 4.98, "r²SCAN": 3.87}, "its_width_at_0_K_eV": {"HSE06": 0.56, "DD-r²SCAN": 0.58, "HISS": 0.6, "r²SCAN": 0.52}, "doubts_on_the_cross_section": "In HSE06 the capture releases over three times its relaxation energy, where one vibration gives far too little, and other routes usually take over. An attractive centre often captures much faster through its hydrogen-like states.", "direct_multiphonon_cross_section_at_300_K_cm²": {"HSE06": "under 1e-24", "DD-r²SCAN": "under 1e-24", "HISS": "under 1e-24", "r²SCAN": "under 1e-24"}, "in_HSE06": {"coupling_eV_per_u½Å": 0.018, "coupling_taken_at": "In_Hf–Ti_Hf(-2)", "Sommerfeld_factor_at_300_K": 45.0}}, "agreement_between_methods": {"the_level_lies": {"in the gap's upper half": "HSE06, DD-r²SCAN and HISS", "outside the gap": "r²SCAN"}, "the_lower_barrier_on_the_curves_is": {"the electron's": "HSE06, DD-r²SCAN, HISS and r²SCAN"}, "the_electron's_capture_is": {"not inverted": "HSE06, DD-r²SCAN, HISS and r²SCAN"}, "the_hole's_capture_is": {"inverted": "HSE06, DD-r²SCAN, HISS and r²SCAN"}, "range_of_λ_among_the_hybrids_as_percent_of_its_mean": 16}, "atoms_in_HSE06": {"orbital_that_takes_the_carrier": "By Löwdin's projections at x = 0.5 and one k-point, which can make like atoms differ, it has 81% on Ti1 (mostly d), and 2% on the half of the atoms that is furthest from the defect.", "bonds_and_near_distances_that_change_most_Å_from_-2_to_-3": ["O3–Ti1 2.054 → 2.171", "O1–Ti1 2.036 → 2.148", "O2–Ti1 2.040 → 2.135", "O7–Ti1 2.187 → 2.258", "O8–Hf1 2.204 → 2.143", "O8–Ti1 2.190 → 2.247"], "columns": "atom | place at x = 0, in Å from the defect's middle | move to x = 1, in Å | moments at x = 0 and 1, in μB | Bader charges likewise", "nearest_atoms": ["In1 | -0.21 1.49 1.28 | 0.00 0.01 0.00 | 0.00 0.01 | 2.04 2.04", "Ti1 | 0.21 -1.49 -1.28 | -0.07 0.01 -0.02 | 0.87 1.58 | 2.10 1.66", "O1 | 1.36 -2.97 -2.06 | 0.03 -0.07 -0.01 | 0.01 0.03 | -1.35 -1.35", "O2 | 1.92 -0.39 -1.05 | 0.04 0.01 0.01 | 0.02 0.02 | -1.34 -1.35", "O3 | 0.92 -2.13 0.54 | 0.03 -0.04 0.06 | 0.00 0.02 | -1.35 -1.36", "O4 | 1.57 0.43 1.60 | 0.00 0.00 0.00 | 0.00 0.00 | -1.34 -1.35", "O5 | 0.94 3.10 0.54 | 0.00 0.00 0.00 | 0.00 0.00 | -1.34 -1.35", "O6 | -0.93 0.06 -0.16 | -0.05 0.06 0.02 | 0.01 0.02 | -1.37 -1.38", "O7 | -1.40 -2.61 -0.33 | -0.09 -0.03 0.06 | 0.01 0.03 | -1.40 -1.42", "O8 | -0.44 -0.01 -2.76 | -0.04 0.07 -0.06 | 0.01 0.03 | -1.40 -1.41", "O9 | 0.54 2.21 3.25 | 0.00 0.00 0.00 | 0.00 0.00 | -1.35 -1.35", "O10 | -1.84 2.67 2.29 | 0.00 0.00 0.00 | 0.00 0.00 | -1.40 -1.40", "O11 | -1.36 -0.07 2.51 | 0.00 0.00 0.01 | 0.00 0.00 | -1.39 -1.39", "O12 | -0.96 -2.54 -2.97 | -0.05 -0.03 -0.04 | 0.01 0.02 | -1.40 -1.42", "Hf1 | 0.62 1.52 -3.94 | -0.01 0.00 0.00 | 0.00 0.01 | 2.76 2.76"]}, "curves_in_HSE06": {"columns": "x | Q in u½Å | the cell's energy in eV above its own minimum, of In_Hf–Ti_Hf(-2) | of In_Hf–Ti_Hf(-3). Brackets mark a point that the curve leaves out, as one charge's electrons are changing their state there or before it, and a dash one that wasn't obtained.", "points": ["-1.89 | -2.66 | 2.596 | –", "-1.40 | -1.97 | 1.408 | –", "-0.93 | -1.31 | 0.609 | –", "-0.46 | -0.65 | 0.146 | (0.857)", "0.00 | 0.00 | 0.000 | 0.536", "0.25 | 0.35 | 0.041 | 0.310", "0.50 | 0.71 | 0.163 | 0.140", "0.75 | 1.06 | 0.363 | 0.035", "1.00 | 1.41 | 0.637 | 0.000", "1.50 | 2.12 | 1.402 | 0.141", "2.03 | 2.87 | (2.503) | 0.597", "2.59 | 3.65 | – | 1.395", "3.18 | 4.48 | – | 2.593"]}, "host_crystal": {"primitive_cell_Å": ["5.1136 0.0000 -0.0068", "0.0000 5.1816 0.0000", "-0.8647 0.0000 5.2237"], "supercell_matrix": [[-1, 2, -1], [1, 2, 1], [2, -1, -1]], "nearest_image_Å": 12.4, "means_over_directions_in_r²SCAN": {"optical_permittivity": 4.55, "static_permittivity": 17.6, "mean_longitudinal_optical_phonon_meV": 83}, "masses_of_one_band_and_valley_in_HSE06": {"electron": {"density_of_states": 1.6, "harmonic_mean": 1.3}, "hole": {"density_of_states": 3.1, "harmonic_mean": 2.7}}}, "notes_on_the_results": {"notes_with_values_in_HSE06_unless_they_name_another_method": ["This In_Hf–Ti_Hf(-2) lies 0.03 eV above the lowest that was found at that charge. The level between the two charges' lowest states is at 5.50 eV from the valence band's edge.", "In the search for starts this pair at -2 and -3 lay above its separated parts at every Fermi level, so there it isn't bound, and would last only while they can't move.", "In r²SCAN the level lies outside the gap, so one of the two charges would give up its carrier to a band."]}, "run_times": ["HSE06 relaxation and search for lower electronic states in our DFT code, 3 runs (144 atoms): 46 to 62 s each on one H100.", "HSE06 in our DFT code: both charges' relaxations, the points of both curves, and the searches for lower electronic states (144 atoms): 355 s on one H100.", "HSE06 relaxation of the perfect supercell, and band edges in the primitive cell, in our DFT code (144 atoms): 19 s on one H200.", "HSE06 electron–phonon couplings with the band edges in our DFT code (144 atoms): 278 s on one H100.", "DD-r²SCAN in our DFT code: both charges' relaxations, the points of both curves, and the searches for lower electronic states (144 atoms): 462 s on one H100.", "DD-r²SCAN relaxation of the perfect supercell, and band edges in the primitive cell, in our DFT code (144 atoms): 17 s on one H200.", "HISS in our DFT code: both charges' relaxations, the points of both curves, and the searches for lower electronic states (144 atoms): 449 s on one H100.", "HISS relaxation of the perfect supercell, and band edges in the primitive cell, in our DFT code (144 atoms): 49 s on one H200.", "r²SCAN in our DFT code: both charges' relaxations, the points of both curves, and the searches for lower electronic states (144 atoms): 2,702 s on 32 vCPUs (Intel Xeon 6975P-C).", "r²SCAN relaxation of the perfect supercell, and band edges in the primitive cell, in our DFT code (144 atoms): 20 s on 32 vCPUs (AMD EPYC)."]}